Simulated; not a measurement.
{"formula": "FeCrF6", "space_group": "R-3", "property": "magnetic ordering temperature, exchange couplings and magnons", "method": {"name": "r²SCAN+U (U = 2.5 eV on Fe and 1 eV on Cr) fit to collinear orders' energies, with a classical Monte Carlo", "program": "The DFT code and UppASD 6.0.2", "known_error": "On oxides and fluorides with a U it was mostly too low, and came within a quarter of the measured ordering temperature for 7 of 9 in our first test but only 1 of 11 in a second, where it gave 0.1 to 2 times the measured one, and it was far too high for a ferromagnetic iodide."}, "notes": ["The couplings are from the energies of collinear orders, with the relaxed crystal held. 18 runs were made, in cells of up to 32 atoms. The k-meshes have 30 to 98 points.", "In a ferrimagnet the Curie–Weiss temperature describes only the susceptibility far above the transition, and says little about the transition itself.", "The magnons are from linear spin-wave theory without anisotropy.", "The Curie–Weiss temperature is much rougher than an ordering temperature, and can have the wrong sign where couplings compete.", "A coupling's neighbours are the number of such pairs that an atom of its first site has, on average.", "With a U the couplings and magnons may still be too strong. Classical spins order too low, which can hide that in the temperature.", "The remaining notes are on the crystal's structure and ground state.", "In our tests on five chlorides and bromides, the gap in r²SCAN with a U was up to 1.5 eV too narrow. We have tested no fluoride, whose gap may be several eV too narrow.", "r²SCAN+U can choose the wrong magnetic order, or give one to a crystal that really has none."], "structure": {"cell": {"a": 5, "c": 13.369}, "sites": [["Fe", "3a", 0, 0, 0], ["Cr", "3b", 0, 0, 0.5], ["F", "18f", 0.0035, 0.3796, 0.2494]], "relaxed_in": "r²SCAN+U (U = 2.5 eV on Fe and 1 eV on Cr)", "starting_structure": "a calculated one from the Alexandria database"}, "values": {"curie_temperature_K": 96, "mean_field_temperature_K": 137, "curie_weiss_temperature_K": -132, "model_keeps_the_order": true, "magnon_bandwidth_meV": 24, "spin_wave_stiffness_meV_Å2": 140, "exchange_stiffness_pJ_per_m": 1.2, "mean_spins_with_what_they_induce_μB": {"Fe": 5.0, "Cr": 3.0}, "chief_couplings": [{"pair": "Fe–Cr", "distance_Å": 3.65, "neighbours": 6, "spins": "opposed", "J_meV": -6.13}, {"pair": "Cr–Cr", "distance_Å": 5.0, "neighbours": 6, "spins": "parallel", "J_meV": -0.05}, {"pair": "Cr–Cr", "distance_Å": 5.31, "neighbours": 6, "spins": "parallel", "J_meV": -0.07}, {"pair": "Cr–Cr", "distance_Å": 7.29, "neighbours": 6, "spins": "parallel", "J_meV": -0.05}, {"pair": "Fe–Fe", "distance_Å": 7.29, "neighbours": 6, "spins": "parallel", "J_meV": -0.3}]}, "ground_state": {"method": "r²SCAN+U", "program": "dft", "energy_above_hull_meV_per_atom": 3, "magnetic_order": "ferrimagnetic"}, "notes_on_the_results": {"notes": ["They are fitted to E = −Σ J e·e over pairs of unit vectors, so a positive J favours parallel spins. There are 9 couplings, out to 7.3 Å, which take in those of longer bonds. Of the couplings, 4 are too small to tell from none, and taken as none. The fit misses the energies by 0.07 meV per spin, where those energies span 37 meV per spin.", "All of one atom's couplings add up to: Fe +35.0, Cr +35.8 meV. In such a sum each counts as positive where it favours this order. In the model, parallel spins lie 37 meV per spin above this order, with the structure held.", "In the model this order is stable against every small turn, so no spiral, canting or other order lies lower.", "With the same couplings, quantum spins that all had one S would have mean-field and Curie–Weiss temperatures (S + 1)/S times as large as these classical ones. But the model's moments differ in size, and if the real spins do too, no such factor holds."]}, "run_times": {"this_property": ["r²SCAN+U single point, 6 runs (spin-polarised): from 10 s (8 atoms, 98 k-points) to 15 s (16 atoms, 49 k-points) on 4 vCPUs (AMD EPYC), summing to 74 s.", "r²SCAN+U single point, 12 runs (spin-polarised): from 6 s (16 atoms, 60 k-points) to 18 s (32 atoms, 30 k-points) on 16 vCPUs (AMD EPYC), summing to 2.3 min.", "UppASD, classical Heisenberg Monte Carlo temperature scan with the model's ground state and spin waves (2 spins and 18 couplings per cell, supercells of some thousands of spins): 27 s on 16 vCPUs (AMD EPYC).", "Together these used 49 vCPU-minutes."]}}